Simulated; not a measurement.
{"formula": "Hf3NbO", "space_group": "Pm-3m", "property": "surface energy and work function", "of": {"face": "(1 1 0)", "termination": "half a plane of Hf, with HfNbO at 1.57 Å beneath it as cut"}, "method": {"name": "r²SCAN on a slab", "program": "dft", "known_error": "In our r²SCAN tests, work functions were 0.2 eV too low on average and up to 0.7 (37 faces of 16 crystals), and five elements' mean surface energies within 21% of measurement; compounds' are untested."}, "notes": ["The surface stress is rough: in our test on one face of a metal, it went from 0.8 to 1.9 N/m with the mesh and the thickness.", "The cut leaves half of one plane on each side, and a face that ends in a whole plane can have very different values.", "The cut breaks 28.7 Hf–Hf (3.14 Å), 21.5 Hf–Nb (3.14 Å) and 7.2 Hf–O (2.22 Å) bonds per nm², for the two new faces together.", "The slab is bare and stoichiometric. A learned potential (PET-OMat) chose its cut and starting positions, from which r²SCAN relaxed it, with its middle held. A reconstruction may have been missed, and no other thickness was tried.", "The values leave out spin–orbit coupling."], "values": {"surface_energy_J_per_m2": 2.14, "work_function_eV": 3.22, "tensile_surface_stress_averaged_over_directions_N_per_m": 2.2, "outer_atoms_move_out_from_slab_middle_A": {"Hf": -0.47}}, "structure": {"cell": {"a": 4.442}, "sites": [["Hf", "3c", 0, 0.5, 0.5], ["Nb", "1a", 0, 0, 0], ["O", "1b", 0.5, 0.5, 0.5]], "relaxed_in": "r²SCAN", "starting_structure": "a calculated one from the Alexandria database", "slab": {"atoms": 50, "thickness_A": 15.7, "surface_cell": {"a": 6.28, "b": 8.88, "gamma": 90.0}}}, "ground_state": {"method": "r²SCAN", "program": "dft", "energy_above_hull_meV_per_atom": 87, "magnetic_order": "none"}, "notes_on_the_results": {"notes": ["Another cut of this face gives 2.26 J/m², as the mean of its two sides."]}, "run_times": {"this_property": ["The learned potential PET-OMat, first guess at the structure, which DFT may not use (5 atoms): 11 s on 4 vCPUs (AMD EPYC).", "The learned potential PET-OMat, screening and relaxations of candidate slabs, 3 runs (at most 112 atoms): from 47 s (1 face) to 2.2 min (7 faces) on 16 vCPUs (AMD EPYC), summing to 4.1 min.", "r²SCAN relaxation in a fixed cell (20 atoms, 81 k-points, cell with vacuum, 5 steps): 53 s on 4 vCPUs (Intel Xeon 6975P-C).", "r²SCAN relaxation in a fixed cell (30 atoms, 36 k-points, cell with vacuum, 5 steps): 2.0 min on 16 vCPUs (Intel Xeon).", "r²SCAN single point (20 atoms, 169 k-points, cell with vacuum): 53 s on 16 vCPUs (Intel Xeon).", "r²SCAN single point, 3 runs: from 10 s (5 atoms, 2,535 k-points) to 2.9 min (30 atoms, 81 k-points, cell with vacuum) on 4 vCPUs, summing to 3.5 min.", "r²SCAN relaxation in a fixed cell, 3 runs (cell with vacuum, 5 steps): from 53 s (25 atoms, 54 k-points) to 5.0 min (60 atoms, 24 k-points) on 16 vCPUs, summing to 7.1 min.", "r²SCAN single point, 3 runs: from 23 s (10 atoms, 1,323 k-points) to 89 s (25 atoms, 117 k-points, cell with vacuum) on 16 vCPUs (AMD EPYC), summing to 3.3 min.", "r²SCAN single point, 2 runs: 37 s (5 atoms, 2,457 k-points) and 3.5 min (10 atoms, 1,170 k-points) on 4 vCPUs.", "r²SCAN single point (60 atoms, 45 k-points, cell with vacuum): 5 s on one H100 GPU.", "Together these used 5.2 vCPU-hours and 5 s of an H100.", "These runs were for 5 cuts of its faces together."]}}